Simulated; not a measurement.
{"formula": "Ta6MnRu", "space_group": "I4/mmm", "property": "magnetic ground state among collinear orders", "method": {"name": "r²SCAN", "program": "dft", "known_error": "On metals of V to Ni other than oxides and halides in our tests, it told rightly whether a magnet has a net moment or is an antiferromagnet in 82 of 96, made strong magnets' net moments 14% too large on average, and gave moments to 13 of 22 that have no magnetic order. Its competing phases and elements may have used any of our builds. Put on one zero, their energies agreed within 0.13 meV per atom in nine of ten, but about one magnetic run in fifty ended in another state."}, "notes": ["The values leave out spin–orbit coupling."], "values": {"magnetic_order": "none", "kind_of_order_is_decided_in_this_method": true, "net_moment_μB_per_formula_unit": 0.0}, "structure": {"cell": {"a": 4.481, "c": 13.142}, "sites": [["Ta", "4e", 0, 0, 0.2492], ["Ta", "8g", 0, 0.5, 0.1179], ["Mn", "2a", 0, 0, 0], ["Ru", "2b", 0, 0, 0.5]], "relaxed_in": "r²SCAN", "starting_structure": "a calculated one from the Alexandria database"}, "ground_state": {"method": "r²SCAN", "program": "dft", "energy_above_hull_meV_per_atom": 43}, "notes_on_the_results": {"notes": ["No lower state came from starting with parallel or opposed spins."]}}